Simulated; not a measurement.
{"formula": "Mn5(PO4)2(P2O7)2", "space_group": "P2_1/c", "property": "Bader charges", "method": {"name": "r²SCAN+U (U = 1.7 eV on Mn), with Bader's analysis of the density", "program": "our DFT code", "known_error": "In our tests on over 100 crystals, our DFT code's and VASP's mean charges of an element differed by 0.01 e in the median, and by about 0.3 e at most, in perchlorates, where our DFT code's match a calculation with all the electrons."}, "notes": ["Sites are numbered by element in the order of the structure's list, and are given only where an element's atoms differ by 0.05 e or more.", "A Bader charge is not an oxidation state: in a salt it's usually smaller, and in an alloy it also counts how the atoms share the space.", "Our own script averages the atoms' charges, and gives any maximum of the density on a bond between two like atoms of a non-metal or metalloid to those atoms.", "Electrons between the atoms, as in an electride, count as an atom's unless the density has a maximum there.", "The remaining notes are on the crystal's structure and ground state.", "r²SCAN+U can choose the wrong magnetic order, or give one to a crystal that really has none."], "caution": "The crystal's structure or ground state is in some doubt; see the notes after the results.", "values": {"mean_charges_e": {"Mn": 1.88, "P": 3.88, "O": -1.49}, "charges_of_unlike_sites_e": {"Mn1": 1.93, "Mn2": 1.76, "Mn3": 1.96, "O1": -1.43, "O2": -1.46, "O3": -1.52, "O4": -1.48, "O5": -1.47, "O6": -1.49, "O7": -1.5, "O8": -1.51, "O9": -1.59, "O10": -1.46, "O11": -1.43}, "mean_basin_volumes_Å3": {"Mn": 8.7, "P": 2.8, "O": 15.7}}, "structure": {"cell": {"a": 12.286, "b": 7.04, "c": 10.539, "beta": 106.7}, "sites": [["Mn", "2a", 0, 0, 0], ["Mn", "4e", 0.1383, 0.204, 0.3034], ["Mn", "4e", 0.3292, 0.5054, 0.3006], ["P", "4e", 0.0924, 0.7553, 0.7784], ["P", "4e", 0.2575, 0.1369, 0.0854], ["P", "4e", 0.4169, 0.6688, 0.603], ["O", "4e", -0.0023, 0.181, 0.1476], ["O", "4e", -0.0029, 0.2235, 0.8606], ["O", "4e", 0.1546, 0.5791, 0.8367], ["O", "4e", 0.1705, 0.577, 0.2753], ["O", "4e", 0.1609, 0.5065, 0.5611], ["O", "4e", 0.2438, 0.2181, 0.6884], ["O", "4e", 0.2663, 0.2273, 0.9583], ["O", "4e", 0.3654, 0.6676, 0.1552], ["O", "4e", 0.3705, 0.0268, 0.1508], ["O", "4e", 0.3851, 0.663, 0.4522], ["O", "4e", 0.4555, 0.1541, 0.8321]], "relaxed_in": "r²SCAN+U (U = 1.7 eV on Mn)", "starting_structure": "a calculated one from the Materials Project"}, "ground_state": {"method": "r²SCAN+U", "program": "our DFT code", "energy_above_hull_meV_per_atom": 43, "magnetic_order": "ferromagnetic", "kind_of_order_is_decided_in_this_method": false}, "notes_on_the_results": {"notes": ["The basins leave out 7% of the cell, where the density is under 0.001 electrons per bohr³.", "The remaining notes are on the crystal's structure and ground state.", "The magnetic order is undecided, since the lowest states are too close to rank with confidence.", "The crystal comes out as a metal with its U, which suits insulators: a U favours moments, and an order of charges or orbitals that would open a gap can be missed."]}, "run_times": {"this_property": ["Our DFT code, r²SCAN+U single point with Bader charges (66 atoms, 120 k-points, spin-polarised): 9.9 min on 16 vCPUs (AMD EPYC)."]}}